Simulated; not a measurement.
{"formula": "HfAu", "space_group": "P4/nmm", "property": "relaxed structure and ground state", "method": {"name": "optB86b-vdW", "program": "VASP 6.6.1", "in_general": "The crystal is relaxed with density functional theory in VASP, a plane-wave PAW code, using optB86b-vdW, a nonlocal van der Waals functional, with spin. DFT starts from a learned potential's guess (PET-MAD or PET-OMat) where that lies near the starting structure, and from the starting structure too where the guess goes far. A few collinear magnetic orders are tried wherever a moment survives, and the relaxation keeps the starting symmetry unless such an order lowers it. All this is at 0 K, for perfectly ordered crystals, without zero-point energy, spin–orbit coupling or a Hubbard U. VASP gives the energies, forces and stresses, and our own optimiser moves the atoms and the cell, with the stress corrected for the finite cutoff."}, "structure": {"origin_choice": 2, "cell": {"a": 3.481, "c": 6.311}, "sites": [["Hf", "2c", 0.25, 0.25, 0.1474], ["Au", "2c", 0.25, 0.25, 0.6287]], "relaxed_in": "optB86b-vdW", "starting_structure": "a calculated one from the Materials Project", "before_relaxation": {"space_group": "P4/nmm", "origin_choice": 2, "cell": {"a": 3.484, "c": 6.321}, "sites": [["Hf", "2c", 0.25, 0.25, 0.1484], ["Au", "2c", 0.25, 0.25, 0.6286]]}}, "values": {"volume_Å3_per_atom": 19.12, "density_g_per_cm3": 16.3, "formation_energy_eV_per_atom": -0.573, "band_gap_eV": 0.0, "magnetic_order": "none"}, "notes_on_the_results": {"notes": ["Relaxed HfAu: space group P4/nmm, 4 atoms in the primitive cell, 19.12 Å³ per atom, 16.30 g/cm³", "Neighbours: Hf has 6 Au (4 at 2.84, 1 at 3.04 and 1 at 3.27 Å) and 8 Hf (4 at 3.09 and 4 at 3.48 Å). Au has 6 Hf (4 at 2.84, 1 at 3.04 and 1 at 3.27 Å) and 4 Au at 2.95 Å.", "Formation energy: −0.573 eV per atom, from hcp Hf (space group P6_3/mmc) and fcc Au (space group Fm-3m).", "Magnetism: no moments. No lower state came from starting with parallel spins.", "Band gap (optB86b-vdW): none, so it is a metal. The density of states at the Fermi level, averaged over about 0.1 eV, is 0.50 per eV per atom."]}, "run_times": {"this_calculation": ["VASP, optB86b-vdW single point, 3 runs (4 atoms, light settings): from 27 s (64 k-points, spin-polarised) to 35 s (294 k-points) on 16 vCPUs (AMD EPYC), summing to 97 s.", "The learned potential PET-OMat, finite-difference Hessian to precondition DFT's relaxation, 2 runs (4 atoms): 11 to 13 s each on 4 vCPUs (Intel Xeon).", "VASP, optB86b-vdW relaxation, 2 runs (4 atoms): 1.8 min (294 k-points, 4 steps) and 3.5 min (1,440 k-points, 3 steps) on 16 vCPUs (AMD EPYC).", "VASP, optB86b-vdW single point with band energies (4 atoms, 576 k-points, bands at 160 k-points): 82 s on 16 vCPUs (AMD EPYC).", "Together these used 2.2 vCPU-hours."]}}